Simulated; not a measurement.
{"conductor": "Ru (hcp)", "boundary": "(20-21)[1-210] symmetric tilt boundary", "disorientation_deg": 31, "guest": "Si", "series": ["The resistance that guests add to the (20-21)[1-210] symmetric tilt boundary of Ru (hcp)", "The resistance that Si adds to conductors' grain boundaries"], "method": "Landauer transmission at zero bias between two semi-infinite perfect crystals, from plane-wave PAW DFT in our DFT code, in r²SCAN, PBEsol and LAK (the meta-GGA of Lebeda, Aschebrock and Kümmel), all on one structure. The junction's potential comes from a slab of 86 atoms, with about 15 Å or more of each crystal, k-points that span 38 Å or more, a Gaussian smearing of 0.1 eV and no search for lower electronic states. Each crystal's potential comes from a bulk run of its own. The plane waves fade out smoothly around 450 eV in r²SCAN, 360 eV in PBEsol and 570 eV in LAK. The conductance per area, G, is averaged over the electrons' energies at 300 K, with the atoms at rest, and is summed over 992 inequivalent k-points in r²SCAN, which the program refined. With G₁ and G₂ the perfect crystals' ballistic conductances, the specific resistance is 1/G − (1/G₁ + 1/G₂)/2, a formula that takes the arriving electrons' directions to be randomised. 1 fΩ m² is 10⁻¹⁵ Ω m². Those sizes and methods are of the cell with 4.18 guests per nm². The clean boundary has the same cutoffs, in its own repeat.", "structure_found_by": "The clean boundary is flat, ordered and at 0 K. 1,447 trials on interatomic potentials, ranked by the learned potential PET-MAD, proposed its forms. r²SCAN relaxed the best in a periodic bicrystal, whose boundaries are about 13 Å apart, and this is the lowest that ended soundly, or the simplest that ties with it. It was then set between two perfect crystals at r²SCAN's lattice, which were held at the offset of that bicrystal's grains, and r²SCAN relaxed the 19 Å between them again, in a slab with about 7 Å or more of each. At 1.39 guests per nm², a learned potential proposed the guest's sites, r²SCAN relaxed 7 of them, and the lowest sound one was taken. Each denser cell starts from that site in a smaller repeat, with no new search, so it needn't be the lowest form at its coverage, and whether it would form wasn't calculated. Every cell was relaxed as a bicrystal with guests at one of its two boundaries, whose grains could part and slide, and then between perfect crystals as the clean one was. The guests are an ordered array, and not a random one. The dilute guest had no moment over 0.1 μB, so no cell has spin.", "tests": "On 15 ordered grain boundaries in 11 conductors, 25 Å of each crystal in the slab changed the resistance by at most 0.5%. Relaxing a region about 10 Å thicker around each of those boundaries changed its resistance by at most 2%. As a second code, SIESTA with TBtrans repeated 200 of our smaller ordered boundaries in PBEsol, on the same structures and by the same formula. Of those, 95 had a guest, and 183 were drawn at random. It gave no result on 2 more. Our DFT code's whole resistance differed from SIESTA's by a median 1.3%, and by at most 20%. In seven null tests, in which the guest was the host's own atom in a shaken supercell, the resistance came within 1.5% of the clean boundary's, and our margin for a real change is twice that. Without the refined run, what the guests add in the main method moved by a median 0.2% of the clean boundary's resistance, and by at most 3%, in 51 cells of 19 cases. A null test at copper's coherent twin was then 3.6% off, so without that run the margin is 7% at a boundary that reflects under a tenth.", "lab_check": "We found no usable measurement of what a known amount of an impurity adds to a boundary's resistance. On elemental metals' clean boundaries this method missed its lab check, as in earlier studies, since real polycrystals resisted up to several times as much.", "the_dilute_site": {"about": "In r²SCAN, PBEsol and RPBE, on r²SCAN's structures, scaled to each method's lattice, at a fixed length and at 0 K. A negative energy favours the boundary over the guest's lowest site in the bulk. In 20 tests, twice the area moved such an energy by about 0.04 eV on average (3 to 6% of the mean size), and by 0.2 eV at most. The lab check above isn't of these energies.", "sort": "in place of Ru", "distance_from_the_boundary's_plane_A": 1.38, "segregation_energy_eV": {"r²SCAN": -0.66, "PBEsol": -0.68, "RPBE": -0.64}}, "by_coverage": [{"guests_per_nm2": 1.39, "guests'_spacing_along_their_rows_and_between_those_A": [8.1, 8.9], "doubts": ["Some of these results are doubtful; see the notes after them."], "results": {"r²SCAN": {"specific_resistance_fOhm_m2": 0.524, "conductance_per_fOhm_m2": 0.8407, "perfect_crystal's_ballistic_conductance_per_fOhm_m2": 1.5, "percent_of_channels_reflected": 44.0, "program's_estimate_of_the_k_sum's_error_in_the_conductance_percent": 0.8}, "PBEsol": {"specific_resistance_fOhm_m2": 0.526, "conductance_per_fOhm_m2": 0.8365, "perfect_crystal's_ballistic_conductance_per_fOhm_m2": 1.49, "percent_of_channels_reflected": 44.0, "program's_estimate_of_the_k_sum's_error_in_the_conductance_percent": 0.8}, "LAK": {"specific_resistance_fOhm_m2": 0.526, "conductance_per_fOhm_m2": 0.8402, "perfect_crystal's_ballistic_conductance_per_fOhm_m2": 1.51, "percent_of_channels_reflected": 44.2, "program's_estimate_of_the_k_sum's_error_in_the_conductance_percent": 0.8}}, "clean_boundary's_specific_resistance_fOhm_m2": {"r²SCAN": 0.466, "PBEsol": 0.472, "LAK": 0.466}, "added_resistance_fOhm_m2": {"r²SCAN": 0.057, "PBEsol": 0.054, "LAK": 0.06}, "added_as_percent_of_the_clean": {"r²SCAN": 12, "PBEsol": 11, "LAK": 13}, "agreement": "All 3 methods with a value have it raise the resistance, by 11% to 13%.", "in_r²SCAN": {"guest's_neighbours_within_1.25_times_its_shortest_bonds_A": {"Ru": [2.39, 2.49, 2.49, 2.5, 2.51, 2.64, 2.64, 2.74, 2.75, 2.75]}, "widening_over_the_clean_boundary_A": -0.02, "grains'_slide_from_the_start_A": 0.04, "largest_change_in_a_distance_under_3.5_A_from_the_start_A": 0.03, "guest's_Bader_charge_e": 0.48}, "notes_on_the_results": {"doubts": ["In r²SCAN and PBEsol and LAK this cell or the clean one lacks the second, refined self-consistent run, so their difference is less sure.", "In the transmission's longer slab r²SCAN leaves a force of 0.16 eV/Å on a relaxed atom."]}}, {"guests_per_nm2": 4.18, "guests'_spacing_along_their_rows_and_between_those_A": [2.7, 8.8], "doubts": ["Some of these results are doubtful; see the notes after them."], "results": {"r²SCAN": {"specific_resistance_fOhm_m2": 0.689, "conductance_per_fOhm_m2": 0.7381, "perfect_crystal's_ballistic_conductance_per_fOhm_m2": 1.5, "percent_of_channels_reflected": 50.9, "program's_estimate_of_the_k_sum's_error_in_the_conductance_percent": 0.8}, "PBEsol": {"specific_resistance_fOhm_m2": 0.688, "conductance_per_fOhm_m2": 0.7367, "perfect_crystal's_ballistic_conductance_per_fOhm_m2": 1.49, "percent_of_channels_reflected": 50.7, "program's_estimate_of_the_k_sum's_error_in_the_conductance_percent": 0.7}, "LAK": {"specific_resistance_fOhm_m2": 0.696, "conductance_per_fOhm_m2": 0.735, "perfect_crystal's_ballistic_conductance_per_fOhm_m2": 1.5, "percent_of_channels_reflected": 51.1, "program's_estimate_of_the_k_sum's_error_in_the_conductance_percent": 0.8}}, "clean_boundary's_specific_resistance_fOhm_m2": {"r²SCAN": 0.466, "PBEsol": 0.472, "LAK": 0.466}, "added_resistance_fOhm_m2": {"r²SCAN": 0.223, "PBEsol": 0.216, "LAK": 0.23}, "added_as_percent_of_the_clean": {"r²SCAN": 48, "PBEsol": 46, "LAK": 49}, "agreement": "All 3 methods with a value have it raise the resistance, by 46% to 49%.", "in_r²SCAN": {"guest's_neighbours_within_1.25_times_its_shortest_bonds_A": {"Ru": [2.36, 2.46, 2.46, 2.5, 2.5, 2.61, 2.63, 2.63], "Si": [2.7, 2.7]}, "widening_over_the_clean_boundary_A": -0.09, "grains'_slide_from_the_start_A": 0.35, "largest_change_in_a_distance_under_3.5_A_from_the_start_A": 0.31, "guest's_Bader_charge_e": 0.58}, "notes_on_the_results": {"doubts": ["In r²SCAN and PBEsol and LAK this cell or the clean one lacks the second, refined self-consistent run, so their difference is less sure.", "In the transmission's longer slab r²SCAN leaves a force of 0.17 eV/Å on a relaxed atom."]}}], "the_boundary": {"about": "In r²SCAN, for the clean boundary in the periodic bicrystal. A bond joins atoms within 3.24 Å. An atom is disturbed if its neighbours lie, as a root mean square, over a tenth of the shortest bond from their places in either grain.", "lattice_constants_A": [2.704, 2.704, 4.262], "energy_J_m2": 1.03, "excess_volume_A3_per_A2": 0.12, "repeat's_area_A2": 23.9, "the_boundary's_plane_is": "a mirror", "disturbed_atoms_per_nm2": 25.1, "net_bonds_missing_per_nm2": 12.5, "shortest_distances_A": {"bicrystal": {"Ru–Ru": 2.35}, "bulk": {"Ru–Ru": 2.64}}}, "structure_at_4.18_guests_per_nm2": {"guest's_place_among_the_atoms_between_counted_from_0": 14, "repeat_in_the_plane_A": [[2.7041, 0.0, 0.0], [-1.352, 8.8405, 0.0]], "lower_crystal": {"fills_the_heights_below_A": 2.88, "vectors_A": [[-2.7041, 0.0, 0.0], [-1.3521, -8.8405, 0.0], [0.0, -4.1101, 1.1291]], "atoms_A": [["Ru", -1.351, 9.459, 4.479], ["Ru", 0.001, 7.611, 5.796]]}, "atoms_between_A": [["Ru", 0.001, 4.729, 3.36], ["Ru", 1.353, 6.988, 3.538], ["Ru", 0.001, 0.619, 4.482], ["Ru", 1.353, 2.881, 4.672], ["Ru", 1.353, 5.349, 5.605], ["Ru", 0.001, 7.615, 5.798], ["Ru", 1.353, 1.236, 6.736], ["Ru", 0.001, 3.49, 6.923], ["Ru", 0.001, 5.984, 7.856], ["Ru", 1.353, 8.256, 8.04], ["Ru", 0.001, 1.858, 9.059], ["Ru", 1.353, 4.114, 9.137], ["Ru", 1.353, 6.608, 10.125], ["Ru", 0.0, 8.82, 10.329], ["Si", 0.001, 4.742, 11.099], ["Ru", 1.352, 2.497, 11.327], ["Ru", 0.0, 6.969, 12.469], ["Ru", 0.0, 0.426, 12.499], ["Ru", 0.0, 4.314, 13.425], ["Ru", 1.352, 2.146, 13.883], ["Ru", 0.0, 8.476, 14.662], ["Ru", 1.352, 6.214, 14.737], ["Ru", 1.352, 3.813, 15.8], ["Ru", 0.0, 1.51, 16.015], ["Ru", 1.352, 7.875, 16.914], ["Ru", 0.0, 5.636, 17.088], ["Ru", 0.0, 3.16, 18.044], ["Ru", 1.352, 0.882, 18.254], ["Ru", -0.001, 7.262, 19.175], ["Ru", 1.351, 5.008, 19.357], ["Ru", 1.351, 2.535, 20.31], ["Ru", -0.001, 0.27, 20.501], ["Ru", 1.351, 6.641, 21.434], ["Ru", -0.001, 4.382, 21.612]], "upper_crystal": {"fills_the_heights_above_A": 22.094, "vectors_A": [[2.7041, 0.0, 0.0], [1.3521, 8.8405, 0.0], [0.0, 4.1101, 1.1291]], "atoms_A": [["Ru", 2.703, -0.954, 16.919], ["Ru", 1.351, 0.894, 18.236]]}}, "run_times": ["r²SCAN relaxation between two leads, in our DFT code (58 atoms): 13 s on one H200.", "r²SCAN relaxation of a bicrystal and its third vector, in our DFT code (132 atoms): 19 s on one H100.", "r²SCAN relaxation of a bicrystal and its third vector, in our DFT code (132 atoms): 54 s on 32 vCPUs (AMD EPYC).", "r²SCAN relaxation between two leads, in our DFT code, 2 runs (58 to 174 atoms): 16 to 24 s each on one H100.", "r²SCAN transmission in our DFT code, 2 runs (86 to 258 atoms): 106 to 314 s each on one H100.", "PBEsol transmission in our DFT code, 2 runs (86 to 258 atoms): 97 to 252 s each on one H100.", "LAK transmission in our DFT code, 2 runs (86 to 258 atoms): 115 to 370 s each on one H100.", "r²SCAN transmission in our DFT code (86 atoms): 397 s on 32 vCPUs (AMD EPYC).", "PBEsol transmission in our DFT code (86 atoms): 585 s on 32 vCPUs (Intel Xeon).", "LAK transmission in our DFT code (86 atoms): 2,266 s on 32 vCPUs (AMD EPYC 9755).", "r²SCAN relaxation of a bicrystal and its third vector, in our DFT code, 2 runs (44 atoms): 76 to 81 s each on 16 vCPUs (AMD EPYC, Intel Xeon)."]}